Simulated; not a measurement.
{"formula": "ErH3", "space_group": "P-3c1", "property": "orbital make-up of the electronic states", "method": {"name": "r²SCAN, with Löwdin's projections of the states", "program": "our DFT code", "known_error": "In our tests on 61 crystals, our DFT code and VASP agreed within 0.05 eV on a centre and 1 point on a share nine times in ten, but another choice of orbitals often changes a share by 10 to 60% of itself, and typically moves a centre by 0.1 eV, or by 0.3 for an early metal's d and 0.7 for a metal's p."}, "notes": ["Our DFT code projects the states on free atoms' orbitals, made orthogonal by Löwdin's method, and our own script averages over energy, so counts and shares are approximate.", "A shell's centre is the mean energy of the middle 80% of its filled states, over all its element's atoms, and its marks are the means around their 10% and 90% points. Its count includes its share of the bonds, so a formally empty shell has one too.", "Energies are from the Fermi level, and states are counted down to −12 eV, or −17 for Er 5d. A shell may have gaps between its marks, so its centre is a mean and needn't be a level. Weight in a distant band can pull a mark far out, and the centre too.", "Densities of states are of both spins, and are converged to about 5%, except beside narrow peaks and in dips. Those at the Fermi level are averaged over about 0.1 eV, so beside a steep edge they take in its tail.", "The rest of the states lies in shells that aren't named, such as most elements' outer s, or in no orbital, as between the atoms. Most metals' empty p shells aren't projected on, so their neighbours' counts and shares take in part of that weight.", "The d shell of Er is wide enough to take in part of the neighbours' states, so its weight in the filled states and at the Fermi level can be too high.", "The remaining notes are on the crystal's structure and ground state.", "Er is calculated as trivalent, with its 4f electrons held in the core, so their moment and levels are left out. Its PAW file is pslibrary's, regenerated with an added f projector that was set by agreement with VASP."], "caution": "The crystal's structure or ground state is in some doubt; see the notes after the results.", "structure": {"cell": {"a": 6.219, "c": 6.497}, "sites": [["Er", "6f", 0.3375, 0, 0.25], ["H", "2a", 0, 0, 0.25], ["H", "4d", "1/3", "2/3", 0.1876], ["H", "12g", 0.0321, 0.3529, 0.9095]], "relaxed_in": "r²SCAN", "starting_structure": "a calculated one from the Materials Project"}, "values": {"filled_shells": {"Er 5d": {"electrons_per_atom": 2.0, "centre_eV": -3.96, "lower_mark_eV": -5.7, "upper_mark_eV": -2.5}, "H 1s": {"electrons_per_atom": 1.2, "centre_eV": -4.27, "lower_mark_eV": -6.7, "upper_mark_eV": -2.5}}, "states_at_the_fermi_level_per_eV_per_atom": 0.006, "mean_states_per_eV_per_atom_in_ranges_from_the_fermi_level": {"−1.5 to 0 eV": 0.02, "−0.3 to 0 eV": 0.006, "0 to 0.3 eV": 0.007, "0 to 1.5 eV": 0.036}, "shares_at_the_fermi_level_percent": {"Er 5d": 57, "H 1s": 41, "the rest": 2}, "states_at_the_fermi_level_per_eV_per_atom_of_its_element": {"Er 5d": 0.014, "H 1s": 0.003}}, "ground_state": {"method": "r²SCAN", "program": "our DFT code", "energy_above_hull_meV_per_atom": 0, "magnetic_order_without_4f_moments": "none"}, "notes_on_the_results": {"notes": ["Within 1.5 eV of the Fermi level the density of states, per eV and atom and averaged over about 0.1 eV, is highest (0.09) at the upper end of that range. Within 1.5 eV of the Fermi level it is lowest (0.004) at −0.05 eV.", "The remaining notes are on the crystal's structure and ground state.", "The ground state's bands, in r²SCAN, touch or overlap only slightly, and that functional can close a real gap."]}, "run_times": {"this_property": ["Our DFT code, r²SCAN single point with density of states (24 atoms, 180 k-points, 1,440-point k-mesh for the density of states): 20 s on 16 vCPUs (AMD EPYC)."]}}